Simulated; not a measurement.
{"formula": "Zn3Se2S", "space_group": "Cc", "property": "point defect", "of": {"defect": "Se vacancy", "site": ["Se", "4a", 0.3826, 0.2521, 0.6334]}, "method": {"name": "DD-RSH-CAM supercell at one k-point, with the atoms held where r²SCAN left them after a search in PBEsol, and corrected for its size", "program": "VASP 6.6.1, with our DFT code for the band gap and the permittivities, and pydefect 0.10.1 for the correction", "known_error": "Seven anion vacancies' levels were 0.2 eV from measured ones on average."}, "notes": ["The remaining notes are on the crystal's structure and ground state.", "The gap in r²SCAN is typically 20 to 30% too narrow, by our tests."], "caution": "Some of these results are doubtful; see the notes after them.", "structure": {"cell": {"a": 6.825, "b": 11.823, "c": 6.822, "beta": 109.44}, "sites": [["Zn", "4a", 0, 0.0775, 0], ["Zn", "4a", 0.0034, 0.2432, 0.513], ["Zn", "4a", 0.0186, 0.4165, 0.0135], ["Se", "4a", 0.3817, 0.084, 0.1335], ["Se", "4a", 0.3826, 0.2521, 0.6334], ["S", "4a", 0.3823, 0.4187, 0.1342]], "relaxed_in": "r²SCAN", "starting_structure": "a calculated one from the Alexandria database"}, "values": {"host_band_gap_eV": 3.31, "stable_charges": [2, 0], "further_charges_may_be_stable": true, "transition_levels": [{"charges": "+2/0", "above_valence_band_eV": 1.81, "below_conduction_band_eV": 1.5}]}, "ground_state": {"method": "r²SCAN", "program": "our DFT code", "energy_above_hull_meV_per_atom": 5, "magnetic_order": "none"}, "notes_on_the_results": {"notes": ["Charges from +2 to 0 were calculated, in a supercell of 48 atoms whose images lie 10.4 Å apart. There, at one mean-value k-point, away from Γ, VASP relaxed eight defect structures with PBEsol, and then, with r²SCAN, the best at each charge that the defect held. A relaxation stops, often at its first step in the second functional, once it is predicted to gain under 4 meV more in the first or 8 meV in the second, and that gain is counted. One that runs out of steps may have up to 50 meV left. The size correction (after Kumagai and Oba) uses a static permittivity of 9.2. Of two sites it is on the one that is lowest at a charge of +2, by 0.00 eV in PBEsol. Its other charges were started only there, and on another site its levels may differ.", "VASP then ran DD-RSH-CAM on three of the defect's structures and on the perfect cell, with the atoms held. Those are the states that were stable in r²SCAN or might become so, and the hybrid hasn't tested any other charge. The valence-band top is the perfect cell's highest level, moved by r²SCAN's step from its k-point to the true top, and the gap of 3.3 eV is DD-RSH-CAM's by our DFT code. DD-RSH-CAM's share of exact exchange falls from 100% at short range to 16% at long range, which is the inverse of the crystal's electronic permittivity, and is half way between at 0.4 Å.", "As the Fermi level rises through the gap, the defect's charge seems to go from +2 to 0. (+2/0) lies 1.81 eV above the valence-band top and 1.50 eV below the conduction-band bottom. It takes more than one electron at once (negative U), and there the charge +1 lies 0.36 eV higher. No negative state was found to be stable in the gap.", "Counting from the valence-band top, the study from r²SCAN's energies, in HSE06's gap of 2.7 eV, has (+2/0) at 1.42 eV. That puts (+2/0) 1.25 eV below HSE06's conduction-band bottom.", "At a charge of +2, its 4 nearest Zn (at first 2.45 Å away) move about 0.55 Å outwards. At a charge of 0, its 4 nearest Zn (at first 2.45 Å away) move by up to 0.4 Å outwards and 0.7 Å inwards.", "No run was made at a negative charge, since the search stops where PBEsol shows no level of the defect's own for more electrons, so such a state isn't ruled out.", "The study in r²SCAN has these doubts, which the hybrid hasn't tested. With the Fermi level at the conduction-band bottom, S on Se's site and a distant vacancy of S together cost 0.6 eV less, so there this vacancy may turn into such a pair. A separate search, for the crystal's doping limits, found this defect lower, with a formation energy at the valence-band top of 4.71 eV at a charge of −1 and 6.91 eV at −2, though perhaps on another site. So a stable charge or a level may be missing or wrong here."]}, "run_times": {"this_property": ["Our DFT code, r²SCAN DFPT permittivity and Born charges with their ground state (12 atoms, 4×4×4 k-mesh, 6×6×6 k-mesh for the density and further k-points of its own for the field's response): 1.8 min on 16 vCPUs (AMD EPYC).", "Our DFT code, RPA@r²SCAN dielectric matrix at one q-point with its ground state (12 atoms, 3 k-points, 1,083 empty bands, 150 eV screening cutoff): 39 s on 16 vCPUs (AMD EPYC).", "Our DFT code, DD-RSH-CAM single point (12 atoms, 36 k-points): 78 s on 16 vCPUs (AMD EPYC).", "Our DFT code, DD-RSH-CAM's screened stand-in single point with band energies (12 atoms, 36 k-points, bands at 1 k-point): 69 s on 16 vCPUs (AMD EPYC).", "Our DFT code, r²SCAN single point (12 atoms, 36 k-points): 8 s on 4 vCPUs (AMD EPYC 9R45).", "Our DFT code, HSE06 single point with band energies (12 atoms, 36 k-points, bands at 1 k-point): 87 s on 16 vCPUs (AMD EPYC).", "Our DFT code, r²SCAN single point with band energies (12 atoms, 80 k-points, bands at 4 k-points): 19 s on 4 vCPUs (Intel Xeon).", "Our DFT code, r²SCAN DFPT Γ-point phonons, permittivity and Born charges with their ground state (12 atoms, 4×4×4 k-mesh, 6×6×6 k-mesh for the density and further k-points of its own for the field's response): 2.6 min on 16 vCPUs (AMD EPYC).", "pydefect, finite-size charge corrections, 9 runs: 2 s each on 4 vCPUs, summing to 18 s.", "Its runs, timed or not, include those on the perfect crystal, and the semilocal search for the defect's structures."]}}